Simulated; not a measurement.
{"formula": "BiMgVO5", "space_group": "P2_1/c", "property": "point defect", "of": {"defect": "Sn on Bi's site"}, "method": {"name": "HSE06 supercell at one k-point, with the atoms held where r²SCAN left them after a search in PBEsol, and corrected for its size", "program": "VASP 6.6.1, with our DFT code for the band gap and the permittivities, and pydefect 0.10.1 for the correction"}, "notes": ["Charges from +1 to −1 were calculated, in a supercell of 96 atoms whose images lie 10.4 Å apart. There, at one mean-value k-point, away from Γ, VASP relaxed nine defect structures with PBEsol, and then, with r²SCAN, the best at each charge that the defect held. A relaxation stops, often at its first step in the second functional, once it is predicted to gain under 4 meV more in the first or 8 meV in the second, and that gain is counted. One that runs out of steps may have up to 50 meV left. The size correction (after Kumagai and Oba) uses a static permittivity of 9 to 22 by axis.", "Only the nearest neighbours are listed, so longer bonds may be left out.", "In such a compound of Bi and V, HSE06's gap may be too wide as well as too narrow, and the levels' depths err with it.", "The remaining notes are on the crystal's structure and ground state.", "With spin–orbit coupling a gap in r²SCAN is usually too narrow, so it needn't be nearer the real one than the gap without."], "caution": "The crystal's structure or ground state is in some doubt; see the notes after the results.", "values": {"host_band_gap_eV": 4.4, "stable_charges": [1, -1], "further_charges_may_be_stable": true, "transition_levels": [{"charges": "+1/-1", "above_valence_band_eV": 2.46, "below_conduction_band_eV": 1.93}]}, "structure": {"cell": {"a": 5.31, "b": 11.605, "c": 7.847, "beta": 113.03}, "sites": [["Bi", "4e", 0.0656, 0.0947, 0.1796], ["Mg", "4e", 0.4491, 0.079, 0.8236], ["V", "4e", 0.1897, 0.6492, 0.9732], ["O", "4e", 0.1493, 0.1729, 0.6311], ["O", "4e", 0.2373, 0.0261, 0.9837], ["O", "4e", 0.2569, 0.5731, 0.1741], ["O", "4e", 0.2958, 0.5699, 0.8261], ["O", "4e", 0.3261, 0.7145, 0.5155]], "relaxed_in": "r²SCAN", "starting_structure": "a calculated one from the Materials Project"}, "ground_state": {"method": "r²SCAN", "program": "our DFT code", "energy_above_hull_meV_per_atom": 0, "magnetic_order": "none"}, "notes_on_the_results": {"notes": ["VASP then ran HSE06 on three of the defect's structures and on the perfect cell, with the atoms held. Those are the states that were stable in r²SCAN or might become so, and the hybrid hasn't tested any other charge. The valence-band top is the perfect cell's highest level, moved by r²SCAN's step from its k-point to the true top, and the gap of 4.4 eV is HSE06's by our DFT code. These values leave out spin–orbit coupling, which narrows the ground state's gap by 0.11 eV.", "As the Fermi level rises through the gap, the defect's charge goes from +1 to −1. (+1/−1) lies 2.46 eV above the valence-band top and 1.93 eV below the conduction-band bottom. It takes more than one electron at once, but there the charge 0 lies 0.06 eV higher, so near that a negative U isn't shown.", "Counting from the valence-band top, the study from r²SCAN's energies, in the same gap, has (+1/−1) at 2.43 eV.", "At a charge of −1, it has 5 O at 2.16 to 2.54 Å, where Bi had 5 O at 2.14 to 2.47 Å. At a charge of +1, it has 6 O at 2.03 to 2.45 Å, where Bi had 5 O at 2.14 to 2.47 Å, and one O atom has moved 0.8 Å towards the defect's site.", "The remaining notes are on the crystal's structure and ground state.", "Learned potentials relaxed some other structures of this formula and put them higher, and DFT didn't calculate them, so one may still be lower.", "The ground state's band edges weren't searched for again with spin–orbit coupling, so its gap with that may be too wide.", "Without spin–orbit coupling, a wide gap in r²SCAN of an oxide of Bi is typically within about 10% of the measured edge of absorption."], "on_the_method": {"known_error": "Twenty donors' levels were 0.13 eV from measured ones on average, but the eight deeper than 0.1 eV were 0.3 off and the worst 1.2."}}, "run_times": {"this_property": ["Our DFT code, r²SCAN single point (32 atoms, 24 k-points): 20 s on 4 vCPUs (AMD EPYC).", "Our DFT code, HSE06 single point with band energies (32 atoms, 12 k-points, bands at 5 k-points): 3.6 min on 16 vCPUs (AMD EPYC).", "Our DFT code, r²SCAN single point with band energies (32 atoms, 48 k-points, bands at 4 k-points): 12 s on 16 vCPUs (AMD EPYC).", "Our DFT code, r²SCAN DFPT Γ-point phonons, permittivity and Born charges with their ground state (32 atoms, 24 k-points, further k-points of its own for the field's response): 99 s on 16 vCPUs (AMD EPYC).", "pydefect, finite-size charge corrections, 10 runs: 2 to 7 s each on 4 vCPUs (Intel Xeon), summing to 28 s.", "Its runs, timed or not, include those on the perfect crystal, and the semilocal search for the defect's structures."]}}